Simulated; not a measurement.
{"formula": "C6H2CdN2O4", "space_group": "P2_1/c", "property": "Bader charges", "method": {"name": "r²SCAN+rVV10, with Bader's analysis of the density", "program": "our DFT code", "known_error": "In our tests on over 100 crystals, our DFT code's and VASP's mean charges of an element differed by 0.01 e in the median, and by about 0.3 e at most, in perchlorates, where our DFT code's match a calculation with all the electrons."}, "notes": ["Sites are numbered by element in the order of the structure's list, and are given only where an element's atoms differ by 0.05 e or more.", "A Bader charge is not an oxidation state: in a salt it's usually smaller, and in an alloy it also counts how the atoms share the space.", "Our own script averages the atoms' charges, and gives any maximum of the density on a bond between two like atoms of a non-metal or metalloid to those atoms.", "The remaining notes are on the crystal's structure and ground state.", "Another structure of this formula may hold other molecules, as an isomer does, and then isn't a form of the same compound.", "The gap in r²SCAN+rVV10 is typically 20 to 30% too narrow, by our tests."], "structure": {"cell": {"a": 10.48, "b": 7.744, "c": 8.597, "beta": 113.17}, "sites": [["Cd", "4e", 0.1423, 0.1386, 0.4664], ["C", "4e", 0.0857, 0.7405, 0.4016], ["C", "4e", 0.221, 0.7342, 0.8813], ["C", "4e", 0.2592, 0.0559, 0.8642], ["C", "4e", 0.2956, 0.63, 0.3507], ["C", "4e", 0.3692, 0.5414, 0.8377], ["C", "4e", 0.4402, 0.6777, 0.8028], ["O", "4e", 0.0052, 0.6262, 0.317], ["O", "4e", 0.0637, 0.6539, 1.0012], ["O", "4e", 0.2338, 0.097, 0.9903], ["O", "4e", 0.2609, 0.1592, 0.7523], ["N", "4e", 0.262, 0.5708, 0.8802], ["N", "4e", 0.4051, 0.6585, 0.3116], ["H", "4e", 0.3965, 0.0918, 0.329], ["H", "4e", 0.4723, 0.1521, 0.7316]], "relaxed_in": "r²SCAN+rVV10", "starting_structure": "a measured one from the Crystallography Open Database"}, "values": {"mean_charges_e": {"Cd": 1.41, "C": 0.97, "O": -1.24, "N": -1.28, "H": 0.13}, "charges_of_unlike_sites_e": {"C1": 1.79, "C2": 0.56, "C3": 1.78, "C4": 0.6, "C5": 0.56, "C6": 0.57}, "mean_basin_volumes_Å3": {"Cd": 15.2, "C": 7.2, "O": 15.3, "N": 14.9, "H": 5.3}}, "ground_state": {"method": "r²SCAN+rVV10", "program": "our DFT code", "energy_above_hull_meV_per_atom": 225, "magnetic_order": "none"}, "notes_on_the_results": {"notes": ["The remaining notes are on the crystal's structure and ground state.", "Its volume ends 5% smaller than in the measured structure from which it began. The calculation leaves out thermal and zero-point expansion.", "Another structure of this formula, a measured one (COD 2016929) in space group P2_1/c too but with its atoms arranged differently, lies 23 meV per atom below the crystal."]}, "run_times": {"this_property": ["Our DFT code, r²SCAN+rVV10 single point with Bader charges (60 atoms, 72 k-points): 53 s on 16 vCPUs (AMD EPYC)."]}}